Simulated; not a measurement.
{"formula": "SrFe3O(PO4)3", "space_group": "P2_1/m", "property": "band gap", "method": {"name": "HSE06, without phonons or spin–orbit coupling", "program": "dft", "known_error": "In our tests on 44 magnetic insulators of 3d metals, HSE06 missed the measured gap, mostly an edge of absorption, by 0.7 eV on average, and was usually too wide."}, "notes": ["The least direct gap is taken within one spin.", "Excitations within a partly filled d shell can absorb light far below this gap.", "Coordinates of k are in the reciprocal axes of the conventional cell.", "The remaining notes are on the crystal's structure and ground state.", "r²SCAN+U can choose the wrong magnetic order, or give one to a crystal that really has none."], "caution": "The crystal's structure or ground state is in some doubt; see the notes after the results.", "structure": {"cell": {"a": 7.594, "b": 6.377, "c": 10.347, "beta": 99.67}, "sites": [["Sr", "2e", 0.3326, 0.25, 0.7983], ["Fe", "2a", 0, 0, 0], ["Fe", "2e", 0.3474, 0.25, 0.1974], ["Fe", "2e", 0.7883, 0.25, 0.44], ["P", "2e", 0.2156, 0.25, 0.4807], ["P", "2e", 0.6857, 0.25, 0.1148], ["P", "2e", 0.7453, 0.25, 0.7626], ["O", "2e", 0.0236, 0.25, 0.4042], ["O", "2e", 0.1228, 0.25, 0.0904], ["O", "2e", 0.3475, 0.25, 0.3861], ["O", "2e", 0.494, 0.25, 0.0395], ["O", "2e", 0.6497, 0.25, 0.2584], ["O", "2e", 0.7973, 0.25, 0.6271], ["O", "2e", 0.9215, 0.25, 0.8662], ["O", "4f", 0.2097, 0.5527, 0.9097], ["O", "4f", 0.2467, 0.0594, 0.5745], ["O", "4f", 0.3686, 0.5613, 0.2119]], "relaxed_in": "r²SCAN+U (U = 2.5 eV on Fe)", "starting_structure": "a measured one from the Crystallography Open Database"}, "values": {"band_gap_eV": 3.31, "gap_type": "between opposite spins", "valence_top_at": "Γ", "conduction_bottom_at": "zone-boundary point k = (0.5, 0, 0)", "least_direct_gap_eV": 3.43, "least_direct_gap_at": "zone-boundary point k = (0, 0, 0.5)", "sizes_of_the_largest_moments_within_atomic_spheres_μB": {"Fe": 4.07, "O": 0.13}}, "ground_state": {"method": "r²SCAN+U", "program": "dft", "energy_above_hull_meV_per_atom": 0, "band_gap_eV": 2.31, "magnetic_order": "ferrimagnetic", "kind_of_order_is_decided_in_this_method": false}, "notes_on_the_results": {"notes": ["The valence top is in the majority spin, and the conduction bottom in the other.", "The remaining notes are on the crystal's structure and ground state.", "The magnetic order is undecided, since the lowest states are too close to rank with confidence."]}, "run_times": {"this_property": ["HSE06 single point with band energies (40 atoms, 18 k-points, bands at 6 k-points, spin-polarised): 2.1 min on 16 vCPUs (AMD EPYC)."]}}